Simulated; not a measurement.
{"formula": "Cu9O2(PO4)4(OH)2", "space_group": "P-1", "property": "altermagnetism and spin splitting", "method": {"name": "r²SCAN+U (U = 3 eV on Cu)", "program": "dft", "known_error": "Its classing of a given order agreed with a second analysis for all 137 antiferromagnets in our tests, so it is as sure as the calculated order and structure."}, "notes": ["In the calculated order, spins are parallel out to 3.01 Å, and opposed in all of the Cu2–Cu2 pairs at 3.08 Å and in none of the Cu1–Cu2 pairs at 3.16 Å. An element's sites are numbered as they come in the structure. The real crystal's pattern can be another.", "The remaining notes are on the crystal's structure and ground state.", "In our tests on ten oxides and oxychlorides of divalent Cu, the gap in r²SCAN with a U missed measured ones by 0.4 eV on average, and was from 1.0 too narrow to 0.4 too wide.", "r²SCAN+U can choose the wrong magnetic order, or give one to a crystal that really has none."], "values": {"is_altermagnet": false, "largest_spin_moment_within_a_sphere_μB": 0.73}, "structure": {"cell": {"a": 5.926, "b": 8.17, "c": 8.845, "alpha": 113.65, "beta": 102.49, "gamma": 94.31}, "sites": [["Cu", "1a", 0, 0, 0], ["Cu", "2i", 0.0256, 0.3227, 0.3569], ["Cu", "2i", 0.1804, 0.4009, 0.0565], ["Cu", "2i", 0.3179, 0.217, 0.6798], ["Cu", "2i", 0.4337, 0.179, 0.2887], ["H", "2i", 0.1307, 0.0438, 0.3784], ["P", "2i", 0.2002, 0.753, 0.4064], ["P", "2i", 0.3386, 0.7283, 0.9703], ["O", "2i", 0.0091, 0.8255, 0.3147], ["O", "2i", 0.0851, 0.5985, 0.4386], ["O", "2i", 0.1555, 0.5667, 0.9452], ["O", "2i", 0.1644, 0.2431, 0.1669], ["O", "2i", 0.221, 0.1697, 0.4343], ["O", "2i", 0.2736, 0.9093, 0.0775], ["O", "2i", 0.3331, 0.9066, 0.583], ["O", "2i", 0.3332, 0.7121, 0.7903], ["O", "2i", 0.3667, 0.6729, 0.2953], ["O", "2i", 0.414, 0.2824, 0.9357]], "relaxed_in": "r²SCAN+U (U = 3 eV on Cu)", "starting_structure": "a measured one from the Crystallography Open Database"}, "ground_state": {"method": "r²SCAN+U", "program": "dft", "energy_above_hull_meV_per_atom": 0, "magnetic_order": "antiferromagnetic"}, "notes_on_the_results": {"notes": ["It isn't an altermagnet, since a translation takes one spin's atoms to the other's, which makes the two spins' bands the same at every k-point. None of the orders that were searched is one."]}}